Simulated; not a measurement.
{"formula": "K2TiTeO6", "space_group": "R3", "property": "band gap", "method": {"name": "HSE06, without phonons or spin–orbit coupling, but for the values that name the coupling", "program": "dft"}, "notes": ["HSE06's band edges were sought on its k-mesh, at points where the ground state's bands lie at or near their edges, and where its own levels pointed to a narrower gap. So a place that symmetry doesn't fix is usually taken from those bands, and is only rough.", "The change that spin–orbit coupling makes to the gap is from HSE06 made self-consistent with it.", "Coordinates of k are in the reciprocal axes of the conventional cell."], "structure": {"cell": {"a": 5.314, "c": 18.07}, "sites": [["K", "3a", 0, 0, 0], ["K", "3a", 0, 0, 0.2816], ["Ti", "3a", 0, 0, 0.4779], ["Te", "3a", 0, 0, 0.8022], ["O", "9b", -0.0003, 0.407, 0.0771], ["O", "9b", 0.074, 0.7296, 0.5334]], "relaxed_in": "r²SCAN", "starting_structure": "a calculated one, made by putting other elements into a structure from the Materials Project or the Crystallography Open Database and relaxing it with the learned potential PET-OMat"}, "values": {"band_gap_eV": 4.13, "gap_type": "indirect", "valence_top_at": "near k = (0, 0.45, 0.33)", "conduction_bottom_at": "Γ", "least_direct_gap_eV": 4.17, "least_direct_gap_at": "Γ", "band_gap_with_spin_orbit_eV": 4.13, "least_direct_gap_with_spin_orbit_eV": 4.17}, "ground_state": {"method": "r²SCAN", "program": "dft", "energy_above_hull_meV_per_atom": 0, "band_gap_eV": 2.95, "band_gap_with_spin_orbit_eV": 2.95, "magnetic_order": "none"}, "notes_on_the_results": {"on_the_method": {"known_error": "In our tests on 35 oxides of early transition metals to which it gave over 4 eV, HSE06's gap was always wider than the measured one, mostly an edge of absorption, by 1.0 eV on average."}}, "run_times": {"this_property": ["HSE06 single point with band energies (10 atoms, 81 k-points, bands at 5 k-points): 18 s on 16 vCPUs (AMD EPYC).", "HSE06 single point with band energies (10 atoms, 25 k-points, bands at 2 k-points): 11 s on 16 vCPUs (Intel Xeon).", "HSE06+SOC single point with band energies (10 atoms, 25 k-points, bands at 2 k-points): 86 s on 16 vCPUs (AMD EPYC).", "Together these used 31 vCPU-minutes."]}}